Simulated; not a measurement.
{"formula": "NaYRuH6", "space_group": "F-43m", "property": "point defect", "of": {"defect": "Mg on Na's site"}, "method": {"name": "r²SCAN supercell at one k-point, searched from several starting structures in PBEsol, corrected for its size, and set against HSE06's band edges", "program": "VASP 6.6.1, with our DFT code for the band edges and the permittivity, and pydefect 0.10.1 for the correction"}, "notes": ["Charges from +1 to −1 were calculated, in a supercell of 72 atoms whose images lie 9.9 Å apart. There, at one mean-value k-point, away from Γ, VASP relaxed ten defect structures with PBEsol, and then, with r²SCAN, the best at each charge that the defect held. A relaxation stops, often at its first step in the second functional, once it is predicted to gain under 4 meV more in the first or 8 meV in the second, and that gain is counted. One that runs out of steps may have up to 50 meV left. The size correction (after Kumagai and Oba) uses a static permittivity of 11.8.", "Only the nearest neighbours are listed, so longer bonds may be left out. In such a compound of Ru, HSE06's gap may be too wide as well as too narrow, and the levels' depths err with it. The edges' error also passes into the formation energies of charged states, and of those with a shallow or localised carrier.", "The remaining notes are on the crystal's structure and ground state.", "The gap in r²SCAN is typically 20 to 30% too narrow, by our tests."], "caution": "Some of these results are doubtful; see the notes after them.", "values": {"host_band_gap_eV": 3.95, "stable_charges": [1, 0], "transition_levels": [{"charges": "+1/0", "above_valence_band_eV": 3.88, "below_conduction_band_eV": 0.06, "kind": "shallow donor"}], "formation_energy_with_fermi_level_at_valence_band_top_eV": {"+1": -2.63, "0": 1.25}, "formation_energy_with_fermi_level_in_mid_gap_eV": -0.66, "growth_for_these_energies": {"favours_the_defect": "most", "chemical_potentials_from_elements_at_0_K_eV": {"Mg": -0.23, "Na": -0.12}, "in_equilibrium_with": ["H₂ gas at 1000 K and 1 bar", "elemental Ru", "solid YH₂ from the Materials Project", "solid Mg₃Ru₂ from the Materials Project"]}}, "structure": {"cell": {"a": 6.994}, "sites": [["Na", "4a", 0, 0, 0], ["Y", "4b", 0.5, 0.5, 0.5], ["Ru", "4c", 0.25, 0.25, 0.25], ["H", "24g", 0.0075, 0.25, 0.25]], "relaxed_in": "r²SCAN", "starting_structure": "a calculated one, made by putting other elements into a structure from the Materials Project or the Crystallography Open Database and relaxing it with the learned potential PET-OMat"}, "ground_state": {"method": "r²SCAN", "program": "our DFT code", "energy_above_hull_meV_per_atom": 0, "magnetic_order": "none"}, "notes_on_the_results": {"notes": ["Aligned by the mean electrostatic potential, HSE06's valence-band top lies 0.69 eV below r²SCAN's, and its conduction-band bottom 0.35 eV above r²SCAN's, whose gap is 2.90 eV with the supercell's settings. Unless it is said below, a deep level stays put while those edges move, so its depth changes by that edge's shift.", "The level (+1/0) is shallow: no deeper state of its electron was found by a search that began in PBEsol, and a hydrogen-like model with a calculated band mass of 0.66 free-electron masses binds it by roughly 0.065 eV.", "At a charge of +1, it has 12 H at 2.41 to 2.45 Å, where Na had 12 H at 2.47 Å.", "This method can miss carriers that trap themselves on low-spin Co in its oxides, so it may miss one on Ru here, and a shallow level may in truth be deep. At a charge of −1 the extra electrons spread widely from each of the search's usual starting structures that settled in PBEsol, whose conduction band lies too low. So four distorted starting structures were relaxed again at a k-point where that band lies 0.33 eV higher. None gave a settled structure with those electrons localised in the gap. A DX centre isn't ruled out.", "H₂ is taken as no richer than at 1000 K and 1 bar, and all else is at 0 K. With the Fermi level less than 2.63 eV above the valence-band top its energy is below zero, so it would form until it had pushed the Fermi level back."], "on_the_method": {"known_error": "Twenty donors' levels were 0.15 eV from measured ones on average, but the seven deeper than 0.1 eV were 0.4 off and the worst 1.4; formation energies were 0.5 eV off for Schottky and Frenkel pairs, nearly all in halides, and a like calculation of neutral oxygen vacancies was 0.8 eV off."}}, "run_times": {"this_property": ["Our DFT code, r²SCAN single point (9 atoms, 5×5×5 k-mesh): 5 s on 4 vCPUs (Intel Xeon).", "Our DFT code, HSE06 single point with band energies (9 atoms, 5×5×5 k-mesh, bands at 3 k-points): 11 s on 16 vCPUs (Intel Xeon).", "Our DFT code, r²SCAN single point with band energies (9 atoms, 6×6×6 k-mesh, bands at 4 k-points): 8 s on 4 vCPUs (Intel Xeon).", "Our DFT code, r²SCAN DFPT Γ-point phonons, permittivity and Born charges with their ground state (9 atoms, 6×6×6 k-mesh, further k-points of its own for the field's response): 20 s on 16 vCPUs (Intel Xeon).", "pydefect, finite-size charge corrections, 9 runs: 2 to 3 s each on 4 vCPUs (AMD EPYC), summing to 23 s.", "Its runs, timed or not, include those on the perfect crystal, and any on an element, but not those behind its hull of competing phases."]}}